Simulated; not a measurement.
{"formula": "Li4Mn3Fe(BO3)4", "space_group": "P1", "property": "electric field gradients and quadrupole couplings", "method": {"name": "r²SCAN+U (U = 1.7 eV on Mn and 2.5 eV on Fe)", "program": "dft", "known_error": "In our tests on 74 crystals, none a known magnet or with a U, 83 quadrupole couplings lay typically 10% from the measured ones, but small ones can be far off, and in four salts with nearly degenerate d orbitals Fe's Mössbauer splittings were mostly 1.6 to 3 times too large."}, "notes": ["The gradients are for atoms at rest. Vzz is the tensor's principal value of largest size. A coupling is the size of eQVzz/h, for the isotope's tabulated quadrupole moment Q (Stone, IAEA, INDC(NDS)-0833, 2021). A site's number counts its element's sites in the structure's order.", "The gradients are those of the magnetic state, whose order, uneven filling of the orbitals or slight distortion can give a site a gradient or an asymmetry that the structure's symmetry forbids. Where it makes a site's atoms differ, the largest is given. An NQR line leaves out the hyperfine field of that order, which would split it.", "The remaining notes are on the crystal's structure and ground state.", "In our tests on oxides, the gap in r²SCAN with a U missed measured ones by 0.5 eV on average, and was about as often too wide as too narrow.", "r²SCAN+U can choose the wrong magnetic order, or give one to a crystal that really has none."], "caution": "Some of these results are doubtful; see the notes after them.", "values": {"sites": {"Li1": {"Vzz_1e21_V_per_m2": 0.1, "asymmetry": 0.35, "isotope": "7Li", "quadrupole_coupling_size_MHz": 0.097, "highest_NQR_line_MHz": 0.049}, "Li2": {"Vzz_1e21_V_per_m2": 0.115, "asymmetry": 0.37, "isotope": "7Li", "quadrupole_coupling_size_MHz": 0.111, "highest_NQR_line_MHz": 0.057}, "Li3": {"Vzz_1e21_V_per_m2": -0.073, "asymmetry": 0.95, "isotope": "7Li", "quadrupole_coupling_size_MHz": 0.07, "highest_NQR_line_MHz": 0.04}, "Li4": {"Vzz_1e21_V_per_m2": -0.057, "asymmetry": 0.76, "isotope": "7Li", "quadrupole_coupling_size_MHz": 0.055, "highest_NQR_line_MHz": 0.03}, "Mn1": {"Vzz_1e21_V_per_m2": 2.22, "asymmetry": 0.34, "isotope": "55Mn", "quadrupole_coupling_size_MHz": 17.7, "highest_NQR_line_MHz": 5.21}, "Mn2": {"Vzz_1e21_V_per_m2": 2.45, "asymmetry": 0.73, "isotope": "55Mn", "quadrupole_coupling_size_MHz": 19.6, "highest_NQR_line_MHz": 5.41}, "Mn3": {"Vzz_1e21_V_per_m2": 2.05, "asymmetry": 0.62, "isotope": "55Mn", "quadrupole_coupling_size_MHz": 16.3, "highest_NQR_line_MHz": 4.6}, "Fe": {"Vzz_1e21_V_per_m2": 16.6, "asymmetry": 0.18}, "B1": {"Vzz_1e21_V_per_m2": 2.73, "asymmetry": 0.09, "Vzz_axis": "at 89° to its shortest bond (to O)", "isotope": "11B", "quadrupole_coupling_size_MHz": 2.68, "highest_NQR_line_MHz": 1.34}, "B2": {"Vzz_1e21_V_per_m2": 2.75, "asymmetry": 0.08, "Vzz_axis": "at 89° to its shortest bond (to O)", "isotope": "11B", "quadrupole_coupling_size_MHz": 2.7, "highest_NQR_line_MHz": 1.35}, "B3": {"Vzz_1e21_V_per_m2": 2.69, "asymmetry": 0.01, "Vzz_axis": "at 89° to its shortest bond (to O)", "isotope": "11B", "quadrupole_coupling_size_MHz": 2.64, "highest_NQR_line_MHz": 1.32}, "B4": {"Vzz_1e21_V_per_m2": 2.75, "asymmetry": 0.06, "Vzz_axis": "at 90° to its shortest bond (to O)", "isotope": "11B", "quadrupole_coupling_size_MHz": 2.7, "highest_NQR_line_MHz": 1.35}, "O1": {"Vzz_1e21_V_per_m2": 5.94, "asymmetry": 0.96, "isotope": "17O", "quadrupole_coupling_size_MHz": 3.68, "highest_NQR_line_MHz": 0.979}, "O2": {"Vzz_1e21_V_per_m2": -5.66, "asymmetry": 0.92, "isotope": "17O", "quadrupole_coupling_size_MHz": 3.5, "highest_NQR_line_MHz": 0.938}, "O3": {"Vzz_1e21_V_per_m2": -5.54, "asymmetry": 0.88, "isotope": "17O", "quadrupole_coupling_size_MHz": 3.43, "highest_NQR_line_MHz": 0.925}, "O4": {"Vzz_1e21_V_per_m2": -6.27, "asymmetry": 0.8, "isotope": "17O", "quadrupole_coupling_size_MHz": 3.88, "highest_NQR_line_MHz": 1.06}, "O5": {"Vzz_1e21_V_per_m2": 5.79, "asymmetry": 0.94, "isotope": "17O", "quadrupole_coupling_size_MHz": 3.59, "highest_NQR_line_MHz": 0.958}, "O6": {"Vzz_1e21_V_per_m2": -5.64, "asymmetry": 0.98, "isotope": "17O", "quadrupole_coupling_size_MHz": 3.49, "highest_NQR_line_MHz": 0.926}, "O7": {"Vzz_1e21_V_per_m2": 5.39, "asymmetry": 0.96, "isotope": "17O", "quadrupole_coupling_size_MHz": 3.34, "highest_NQR_line_MHz": 0.888}, "O8": {"Vzz_1e21_V_per_m2": 5.24, "asymmetry": 0.9, "isotope": "17O", "quadrupole_coupling_size_MHz": 3.25, "highest_NQR_line_MHz": 0.872}, "O9": {"Vzz_1e21_V_per_m2": 5.38, "asymmetry": 0.88, "isotope": "17O", "quadrupole_coupling_size_MHz": 3.33, "highest_NQR_line_MHz": 0.897}, "O10": {"Vzz_1e21_V_per_m2": -5.82, "asymmetry": 0.94, "isotope": "17O", "quadrupole_coupling_size_MHz": 3.6, "highest_NQR_line_MHz": 0.963}, "O11": {"Vzz_1e21_V_per_m2": -6.14, "asymmetry": 0.8, "isotope": "17O", "quadrupole_coupling_size_MHz": 3.8, "highest_NQR_line_MHz": 1.04}, "O12": {"Vzz_1e21_V_per_m2": -5.99, "asymmetry": 0.87, "isotope": "17O", "quadrupole_coupling_size_MHz": 3.71, "highest_NQR_line_MHz": 1.0}}}, "structure": {"cell": {"a": 5.164, "b": 5.181, "c": 10.282, "alpha": 90.78, "beta": 90.65, "gamma": 119.78}, "sites": [["Li", "1a", 0, 0, 0], ["Li", "1a", 0.0144, 0.9914, 0.4994], ["Li", "1a", 0.6736, 0.6862, 0.7478], ["Li", "1a", 0.6961, 0.66, 0.2489], ["Mn", "1a", 0.3443, 0.6652, 0.0327], ["Mn", "1a", 0.3473, 0.0139, 0.7825], ["Mn", "1a", 0.6824, 0.3347, 0.5308], ["Fe", "1a", 0.0333, 0.3321, 0.2829], ["B", "1a", 0.0089, 0.339, 0.7899], ["B", "1a", 0.3494, 0.6724, 0.5387], ["B", "1a", 0.3502, 0.9983, 0.2895], ["B", "1a", 0.6831, 0.333, 0.0422], ["O", "1a", 0.0732, 0.9739, 0.3042], ["O", "1a", 0.1072, 0.4059, 0.4971], ["O", "1a", 0.2831, 0.5892, 0.8193], ["O", "1a", 0.3126, 0.9148, 0.5688], ["O", "1a", 0.3711, 0.7526, 0.2514], ["O", "1a", 0.4167, 0.0912, -0.0006], ["O", "1a", 0.6052, 0.2683, 0.3166], ["O", "1a", 0.6261, 0.6998, 0.554], ["O", "1a", 0.71, 0.6092, 0.0568], ["O", "1a", 0.7719, 0.3727, 0.7483], ["O", "1a", 0.9269, 0.2979, 0.0721], ["O", "1a", 0.9757, 0.0615, 0.8055]], "relaxed_in": "r²SCAN+U (U = 1.7 eV on Mn and 2.5 eV on Fe)", "starting_structure": "a calculated one from the Materials Project"}, "ground_state": {"method": "r²SCAN+U", "program": "dft", "energy_above_hull_meV_per_atom": 3, "magnetic_order": "antiferromagnetic"}, "notes_on_the_results": {"notes": ["By Löwdin's projections, B1's p orbital along the axis of Vzz holds 0.55 electrons, and the two across it 0.65 each on average; B2's p orbital along the axis of Vzz holds 0.55 electrons, and the two across it 0.65 each on average; B4's p orbital along the axis of Vzz holds 0.55 electrons, and the two across it 0.65 each on average. These counts move charge from anions to cations, so they compare only between sites with like neighbours, and to about 0.03 electron. In our tests an imbalance of under 0.2 electron followed the gradient poorly.", "Where the asymmetry is near 1, Vzz's sign and axis say little.", "The remaining notes are on the crystal's structure and ground state.", "The lowest calculated mixture of competing phases rests on the fitted energy of Fe, with which that metal's compounds are usually off by 0.1 eV for each of its atoms, and seldom by over 0.3. Alloys and other metal-rich compounds of Fe are left out in r²SCAN+U, and one of them might lower the mixture.", "The electrons with a U may settle in several states, and this is the lowest that a search found in this cell."]}, "run_times": {"this_property": ["r²SCAN+U single point with electric field gradients (48 atoms, 84 k-points, spin-polarised): 1.8 min on 16 vCPUs (Intel Xeon).", "r²SCAN+U single point (48 atoms, 84 k-points, spin-polarised): 3.8 min on 16 vCPUs (Intel Xeon).", "Together these used 90 vCPU-minutes."]}}